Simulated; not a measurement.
{"formula": "Mn2CoGa", "space_group": "Imm2", "property": "surface energy and work function", "of": {"face": "(0 0 1)", "terminations": ["Ga, with Mn at 0.10 Å beneath it as cut", "MnCo, with Mn at 1.99 Å beneath it as cut"]}, "method": {"name": "r²SCAN on a slab", "program": "dft", "known_error": "In our r²SCAN tests on four faces of Fe and Ni, work functions were 0.25 to 1.0 eV too low, and Fe's mean surface energy matched measurement; other magnets' are untested."}, "notes": ["The slab was started in the crystal's magnetic order, and no other was tried at the face.", "The surface stress is rough: in our test on one face of a metal, it went from 0.8 to 1.9 N/m with the mesh and the thickness.", "The moments are sizes, for each element's outermost atoms, however deep those lie. Each is within a sphere whose radius is about 0.4 of its atom's shortest bond, so a change in that bond at the face changes the value by that alone.", "The cut breaks 15.5 Co–Ga (2.51 Å), 15.5 Mn–Co (2.92 Å), 15.5 Mn–Ga (2.84 Å) and 15.5 Mn–Mn (2.58 Å) bonds per nm², for the two new faces together.", "The slab's two sides differ, so its energy and stress are their means, and any pair of numbers is in the order of the terminations.", "The slab is bare and stoichiometric. A learned potential (PET-OMat) chose its cut and starting positions, from which r²SCAN relaxed it, with its middle held. A reconstruction may have been missed, and no other thickness was tried.", "The remaining notes are on the crystal's structure and ground state.", "r²SCAN puts the magnetic metals Cr, Fe and Co too low in energy beside many of their compounds, so one that has been made can seem unstable, most of all where that element is among its competing phases.", "r²SCAN can give a metal moments that are too large, or that the real one lacks, and can choose the wrong order.", "r²SCAN's large moments on Mn made several metals' volumes over 5% too large in our tests."], "caution": "The crystal's structure or ground state is in some doubt; see the notes after the results.", "values": {"mean_surface_energy_J_per_m2": 1.84, "work_function_eV": [4.49, 4.36], "mean_tensile_surface_stress_averaged_over_directions_N_per_m": 1.6, "outer_atoms_move_out_from_slab_middle_A": [{"Ga": -0.08}, {"Co": -0.14, "Mn": 0.08}], "moment_within_spheres_of_topmost_atoms_μB": [{"Mn": 3.81, "Co": 1.66}, {"Mn": 3.94, "Co": 1.89}], "their_moment_within_spheres_in_the_crystal_μB": [{"Mn": 3.5, "Co": 1.7}, {"Mn": 3.53, "Co": 1.7}]}, "structure": {"cell": {"a": 3.131, "b": 4.134, "c": 8.096}, "sites": [["Mn", "2a", 0, 0, 0], ["Mn", "2b", 0, 0.5, 0.2465], ["Co", "2a", 0, 0, 0.5008], ["Ga", "2b", 0, 0.5, 0.759]], "relaxed_in": "r²SCAN", "starting_structure": "a calculated one from the Materials Project", "slab": {"atoms": 16, "thickness_A": 16.2, "surface_cell": {"a": 3.13, "b": 4.13, "gamma": 90.0}}}, "ground_state": {"method": "r²SCAN", "program": "dft", "energy_above_hull_meV_per_atom": 40, "magnetic_order": "antiferromagnetic"}, "notes_on_the_results": {"notes": ["The remaining notes are on the crystal's structure and ground state.", "The crystal's relaxation began in space group F-43m with 4 atoms in the primitive cell, and didn't keep that symmetry.", "The crystal lies 40 meV per atom above another structure of this formula, one from our own calculations in space group Cmcm.", "Against the structure on which the magnetic orders were first compared, the lowest one's relaxation strains the crystal by up to 35.4% and shifts atoms by up to 0.05 Å."]}, "run_times": {"this_property": ["The learned potential PET-OMat, first guess at the structure, which DFT may not use (8 atoms): 8 s on 4 vCPUs (Intel Xeon).", "The learned potential PET-OMat, screening and relaxations of candidate slabs, 3 runs (at most 96 atoms): from 33 s (1 face) to 94 s (13 faces) on 16 vCPUs (AMD EPYC), summing to 3.0 min.", "r²SCAN relaxation in a fixed cell, 5 runs (spin-polarised, cell with vacuum): from 2.6 min (16 atoms, 108 k-points, 4 steps) to 3.2 h (64 atoms, 25 k-points, 5 steps) on 16 vCPUs (AMD EPYC), summing to 3.9 h.", "r²SCAN single point, 8 runs (spin-polarised): from 57 s (8 atoms, 1,944 k-points) to 10 min (32 atoms, 98 k-points, cell with vacuum) on 16 vCPUs, summing to 36 min.", "r²SCAN single point (64 atoms, 49 k-points, spin-polarised, cell with vacuum): 36 min on 32 vCPUs (AMD EPYC).", "Together these used 92 vCPU-hours.", "These runs were for 5 cuts of its faces together."]}}